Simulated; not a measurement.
{"formula": "Ca8Ir2In", "space_group": "C2", "property": "relaxed structure and formation energy", "method": {"name": "r²SCAN", "program": "our DFT code", "known_error": "On alloys and other crystals with few anions or none in our tests, it missed measured formation enthalpies by 0.05 eV per atom and volumes by 1.5% on average. Its competing phases and elements may have used any of our builds. Put on one zero, their energies agreed within 0.13 meV per atom in nine of ten, but about one magnetic run in fifty ended in another state."}, "notes": ["A learned potential took the relaxation's first steps, and DFT finished it. No distortion of lower symmetry was looked for, except any that an order of spins or orbitals brings, so the crystal may be unstable against one.", "The values with spin–orbit coupling rest on a further run, with no atom moved. All the others leave it out. In our tests on six compounds, our DFT code and VASP differed by 0.01 eV per atom on average in the coupling's effect on the formation energy.", "The hull is built from a list of measured and predicted phases of these elements, in the same method. Most of those were relaxed by a learned potential and then loosely by DFT, which in a few left the potential's cell as it was.", "In our tests the cohesive energies of 22 transition metals missed by 0.4 eV per atom on average, and a compound carries its elements' errors in proportion.", "The states at the Fermi level are averaged over about 0.1 eV.", "A label such as Ca1 counts that element's sites, in the structure's order.", "The formation energy is relative to fcc Ca, fcc Ir and tetragonal In.", "Our list of phases has no other structure of this formula, so none was compared."], "structure": {"cell": {"a": 9.185, "b": 13.595, "c": 6.744, "beta": 124.59}, "sites": [["Ca", "4c", 0.1012, 0, 0.3054], ["Ca", "4c", 0.1556, 0.3661, 0.9068], ["Ca", "4c", 0.2006, 0.6409, 0.0126], ["Ca", "4c", 0.2133, 0.7494, 0.5131], ["Ir", "2a", 0, 0.1915, 0], ["Ir", "2a", 0, 0.8166, 0], ["In", "2b", 0, 0.5392, 0.5]], "relaxed_in": "r²SCAN", "before_relaxation": {"source": "a calculated one from the Alexandria database", "space_group": "C2", "cell": {"a": 9.216, "b": 13.65, "c": 6.712, "beta": 124.27}, "sites": [["Ca", "4c", 0.101, 0, 0.3058], ["Ca", "4c", 0.1555, 0.3658, 0.9064], ["Ca", "4c", 0.2024, 0.6392, 0.0192], ["Ca", "4c", 0.2115, 0.7499, 0.5142], ["Ir", "2a", 0, 0.1902, 0], ["Ir", "2a", 0, 0.8162, 0], ["In", "2b", 0, 0.5401, 0.5]]}}, "values": {"formation_energy_eV_per_atom": -0.307, "energy_above_hull_meV_per_atom": 62, "cohesive_energy_eV_per_atom": 3.34, "band_gap_eV": 0.0, "states_at_fermi_level_per_eV_per_atom": 0.59, "unenhanced_sommerfeld_coefficient_mJ_per_K2_per_mol_of_atoms": 1.4, "density_g_per_cm3": 3.93, "volume_Å3_per_atom": 31.51, "magnetic_order": "none", "formation_energy_with_spin_orbit_eV_per_atom": -0.29, "band_gap_with_spin_orbit_eV": 0.0, "states_at_fermi_level_with_spin_orbit_per_eV_per_atom": 0.58, "dimensions_of_bonding": 3, "is_polar": true, "nearest_neighbours_Å": {"Ca–Ir": 2.88, "Ca–In": 3.16}, "neighbours": {"Ca1": "2 Ir at 3.02 and 3.12 Å, 1 In at 3.16 Å and 6 Ca at 3.42 to 3.85 Å", "Ca2": "2 Ir at 2.93 and 3.02 Å, 7 Ca (1 at 3.26 and 6 at 3.72 to 3.85 Å) and 1 In at 3.26 Å", "Ca3": "2 Ir at 2.88 and 2.99 Å, 1 In at 3.17 Å and 7 Ca at 3.26 to 3.78 Å", "Ca4": "2 Ir at 2.92 and 2.99 Å (165° apart), 1 In at 3.44 Å and 8 Ca at 3.60 to 3.82 Å", "Ir1 and Ir2": "8 Ca at 2.88 to 3.12 Å", "In": "8 Ca at 3.16 to 3.44 Å"}, "lowest_mixture_of_other_formulas": [{"formula": "Ca3Ir", "space_group": "Pnma", "share_of_atoms": 0.582, "formation_energy_eV_per_atom": -0.327, "structure_is_from": "Alexandria"}, {"formula": "Ca4IrIn", "space_group": "P-1", "share_of_atoms": 0.218, "formation_energy_eV_per_atom": -0.435, "structure_is_by_analogy": true}, {"formula": "Ca8In3", "space_group": "P-1", "share_of_atoms": 0.2, "formation_energy_eV_per_atom": -0.423, "structure_is_from": "the Materials Project"}], "energy_above_that_mixture_meV_per_atom": 62}, "notes_on_the_results": {"notes": ["No moments survive from a start with parallel spins."]}, "run_times": {"relaxation_and_ground_state": ["The learned potential PET-MAD, first guess at the structure, which DFT may not use (11 atoms): 17 s on 4 vCPUs (AMD EPYC).", "Our DFT code, r²SCAN single point, 2 runs (11 atoms): 21 s (90 k-points, light settings) and 51 s (36 k-points, spin-polarised) on 4 vCPUs (AMD EPYC).", "Our DFT code, r²SCAN single point, 2 runs (11 atoms): 17 s (288 k-points) and 22 s (90 k-points, spin-polarised, light settings) on 16 vCPUs (AMD EPYC).", "Our DFT code, r²SCAN relaxation (11 atoms, 120 k-points, 4 steps): 17 s on 16 vCPUs (AMD EPYC).", "Our DFT code, r²SCAN single point with band energies (11 atoms, 120 k-points, bands at 200 k-points): 35 s on 16 vCPUs (AMD EPYC).", "Our DFT code, r²SCAN single point with density of states (11 atoms, 60 k-points, 480-point k-mesh for the density of states): 22 s on 16 vCPUs (AMD EPYC).", "Our DFT code, r²SCAN+SOC single point with density of states (11 atoms, 60 k-points, 480-point k-mesh for the density of states): 63 s on 16 vCPUs (AMD EPYC).", "Together these used 53 vCPU-minutes."]}}